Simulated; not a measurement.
{"formula": "PdPtAgAu", "space_group": "R3m", "property": "Mössbauer parameters", "of": {"nucleus": "197Au"}, "method": {"name": "r²SCAN", "program": "dft", "known_error": "Those of linear gold(I) were 11 to 38% too small, and those of square-planar gold(III) up to 1.9 mm/s off, most of all where the measured one is near zero."}, "notes": ["Spin–orbit coupling is left out, which can move the gradients at and beside Pt and Au. In our tests it moved some heavy elements' by next to nothing, and Bi's in Bi₂Se₃ by over half."], "structure": {"cell": {"a": 2.809, "c": 28.336}, "sites": [["Pd", "3a", 0, 0, 0], ["Pt", "3a", 0, 0, 0.4145], ["Ag", "3a", 0, 0, 0.8307], ["Au", "3a", 0, 0, 0.2501]], "relaxed_in": "r²SCAN", "starting_structure": "a calculated one from the Alexandria database"}, "values": {"sites": {"Au": {"isomer_shift_mm_per_s": null, "quadrupole_splitting_mm_per_s": 0.64, "Vzz_1e21_V_per_m2": 6.07, "asymmetry": 0, "Vzz_axis": "along c"}}}, "ground_state": {"method": "r²SCAN", "program": "dft", "energy_above_hull_meV_per_atom": 55, "magnetic_order": "none"}, "notes_on_the_results": {"notes": ["The parameters are for atoms at rest. Velocities are for the γ ray of 77.3 keV. The splitting has the sign of eQVzz, for the ground level's tabulated quadrupole moment Q of +547 mb (Stone, IAEA, INDC(NDS)-0833, 2021).", "At Au the isomer shift comes out as +0.06 mm/s.", "By Löwdin's projections in the DFT code, Au's d orbitals hold 9.75 electrons, and dxy + dx²−y² − (dxz + dyz)/2 − dz² is −0.02, with z along the axis of Vzz. These counts move charge from anions to cations, so they compare only between sites with like neighbours, and to about 0.03 electron. A positive imbalance makes Vzz more positive, but uneven p orbitals, which aren't counted, often outweigh it.", "The isomer shift is against a source in Pt, from the density at the nucleus by a straight line that is fitted to the measured shifts of 12 sites. It misses those by nearly a fifth of their range, so the shift isn't given as a value."]}, "run_times": {"this_property": ["r²SCAN single point with electric field gradients (4 atoms, 16,000 k-points): 3.1 min on 4 vCPUs (Intel Xeon).", "r²SCAN single point with electric field gradients on a coarser k-mesh as a check (4 atoms, 6,912 k-points): 74 s on 4 vCPUs (Intel Xeon).", "r²SCAN single point (4 atoms, 3,456 k-points): 39 s on 4 vCPUs (AMD EPYC).", "Together these used 20 vCPU-minutes."]}}